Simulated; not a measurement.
{"material": "amorphous Hf₆₂Ta₂₈Bi₁₀ oxide", "family": "optical oxide films and glasses", "design": {"base": "Hf", "second": "Ta", "second_percent": 28, "third": "Bi", "third_percent": 10, "fourth": null, "fourth_percent": 0}, "nominal_atomic_percent": {"Bi": 3.24, "Hf": 20.06, "O": 67.64, "Ta": 9.06}, "method": "One cell of this glass, which learned potentials quenched from the melt and DFT then relaxed. One cell's values scatter about the glass's. Springs kept the hot anions from pairing. So fast a quench leaves more disorder than a real glass has, and the composition may really crystallise or unmix. VASP then calculated the cells in r²SCAN+rVV10 at one k-point, without spin. A cell counts as relaxed if no force is over 0.15 eV/Å. A learned potential proposes how the ions follow a strain or a field, and directions in which it slides are pinned. That can leave one cell's modulus a fifth too high. The moduli are Voigt's averages, an upper bound. Neighbours are counted within 1.32 times the cation's usual distance to its three nearest anions, and their means are over the cations. The mean bond length averages each kind of bond's median. The formation energy is from the elements' crystals and molecules, whose runs had their own cutoff and k-meshes, with no correction. The electrons' responses are plain r²SCAN's. The spectrum is of independent electrons on a finer mesh, with the empty bands raised by HSE06's shift. Tauc's line is fitted where α is 30,000 to 200,000 per cm, and no gap is given where it ends well below the cells' lowest transitions. The index is at 633 nm, from ε∞ in a finite field, with that spectrum's dispersion.", "check_against_measurements": {"summary": "Against measurements on dense films and bulk glasses of oxides and oxynitrides, this method's mean error, and its root-mean-square error in a change, were: density 1% low and 5% (45 cases); Young's modulus 18% low and 21% (29 cases); index 1% high and 3% (34 cases); dielectric constant κ 3% low and 37% (76 cases); Tauc gap 13% low and 23% (31 cases, and 1 with no value). Over amorphous materials of all sorts, they were 1% high and 2% for 50 bond lengths, and 1% high and 13% for 53 coordination numbers. No formation energy or thermal conductivity was compared.", "properties": {"density": {"bar": "met", "least_change_taken_as_resolved": "12%"}, "Young's modulus": {"bar": "missed, with an error in a change of 21% (23% among films), against a bar of 11% and 64% for predicting no change", "least_change_taken_as_resolved": "26%"}, "refractive index": {"bar": "missed, with an error in a change of 4.1% among films, against a bar of 3.5% and 19% for predicting no change", "least_change_taken_as_resolved": "7%"}, "dielectric constant κ": {"bar": "missed, with an error in a change of 37% (45% among films), against a bar of 15% and 90% for predicting no change", "least_change_taken_as_resolved": "57%"}, "Tauc gap": {"bar": "missed, with an error in a change of 23%, against a bar of 9% and 39% for predicting no change", "least_change_taken_as_resolved": "26%"}, "mean bond length": {"bar": "missed, with an error in a change of 2.7% among films, against a bar of 2% and 22% for predicting no change", "least_change_taken_as_resolved": "4%"}, "mean coordination number": {"bar": "missed, with an error in a change of 13% (15% among films), against a bar of 10% and 69% for predicting no change", "least_change_taken_as_resolved": "17%"}}}, "atoms_in_the_cell": {"Bi": 3, "Hf": 20, "O": 67, "Ta": 9}, "density_g_per_cm3": 8.723, "youngs_modulus_gpa": 105.686, "mean_coordination": 6.062, "mean_bond_length_angstrom": 2.077, "formation_energy_ev_per_atom": -3.332, "bulk_modulus_gpa": 81.096, "shear_modulus_gpa": 41.193, "failures": [], "structure_from_the_learned_potential": {"cubic_cell_side_angstrom": 10.999, "positions_angstrom": {"Bi": [[4.192, 1.398, 5.644], [1.757, 3.554, 2.519], [7.746, 6.732, 2.727]], "Hf": [[8.987, 3.652, 2.666], [9.386, 4.675, 10.54], [10.684, 7.654, 9.571], [1.921, 10.388, 8.387], [2.173, 0.492, 0.882], [4.142, 1.696, 8.974], [1.552, 4.136, 10.136], [5.861, 9.507, 8.095], [10.281, 1.513, 10.721], [9.572, 9.579, 1.701], [1.211, 5.269, 6.509], [0.973, 10.007, 4.774], [5.083, 2.63, 2.302], [6.547, 6.43, 6.882], [2.684, 7.147, 8.499], [6.94, 0.534, 10.426], [9.213, 4.463, 5.849], [3.581, 8.496, 2.699], [9.917, 7.84, 6.261], [3.786, 8.703, 5.801]], "O": [[7.566, 9.88, 2.963], [10.218, 10.073, 6.073], [9.824, 3.001, 4.545], [3.252, 3.201, 9.775], [0.401, 8.085, 4.809], [9.423, 1.359, 6.653], [3.004, 0.899, 7.474], [5.627, 1.09, 3.668], [10.386, 8.693, 0.149], [8.704, 0.875, 9.357], [10.825, 4.019, 6.902], [0.09, 0.136, 8.745], [1.084, 2.474, 0.645], [6.139, 2.291, 9.642], [7.947, 8.281, 1.007], [8.449, 0.159, 0.879], [9.252, 2.921, 0.688], [5.724, 5.061, 8.138], [10.893, 4.897, 2.512], [6.053, 1.016, 1.177], [0.457, 7.009, 7.517], [2.687, 0.46, 9.987], [8.149, 4.054, 9.161], [4.457, 6.849, 1.91], [5.822, 8.255, 6.267], [9.192, 1.48, 2.889], [9.752, 7.548, 2.746], [3.262, 1.785, 1.994], [10.389, 10.317, 3.472], [8.472, 5.247, 1.32], [9.63, 8.789, 8.159], [8.512, 6.292, 6.802], [2.531, 4.83, 0.936], [5.217, 3.988, 0.853], [5.621, 5.573, 5.341], [6.169, 6.38, 0.036], [8.386, 5.071, 4.001], [1.957, 5.201, 8.455], [8.806, 6.641, 9.793], [8.157, 8.36, 5.118], [1.535, 8.589, 9.358], [10.506, 5.998, 5.247], [7.097, 9.539, 9.875], [5.226, 2.299, 7.275], [7.556, 10.247, 7.174], [7.117, 2.887, 2.705], [3.201, 6.787, 6.614], [4.099, 4.032, 3.488], [7.837, 0.421, 4.761], [1.676, 7.578, 2.514], [2.876, 9.782, 4.2], [10.782, 3.235, 9.679], [5.129, 10.517, 6.125], [3.697, 6.471, 10.027], [3.104, 9.854, 1.375], [0.177, 0.08, 0.884], [0.719, 1.023, 4.893], [5.354, 9.074, 3.877], [7.523, 3.618, 6.523], [3.023, 4.191, 6.117], [1.941, 9.543, 6.543], [3.856, 8.91, 8.047], [3.663, 7.244, 4.363], [0.141, 5.776, 10.387], [6.363, 7.587, 8.594], [1.781, 5.481, 4.356], [5.25, 10.993, 9.323]], "Ta": [[0.373, 6.615, 3.407], [3.812, 5.341, 4.878], [6.83, 9.671, 4.916], [7.322, 7.631, 10.357], [9.827, 1.036, 4.751], [7.366, 0.786, 2.711], [6.665, 3.493, 8.168], [4.381, 5.629, 0.55], [9.352, 10.825, 7.746]]}}, "structure_relaxed_by_dft": {"cubic_cell_side_angstrom": 10.95, "positions_angstrom": {"Bi": [[4.098, 1.412, 5.597], [1.721, 3.497, 2.587], [7.666, 6.73, 2.731]], "Hf": [[8.948, 3.659, 2.635], [9.338, 4.655, 10.478], [10.63, 7.617, 9.516], [1.916, 10.338, 8.372], [2.162, 0.466, 0.899], [4.106, 1.71, 8.937], [1.553, 4.148, 10.133], [5.821, 9.483, 8.061], [10.246, 1.5, 10.67], [9.524, 9.538, 1.705], [1.205, 5.209, 6.484], [0.989, 9.969, 4.747], [5.052, 2.586, 2.321], [6.527, 6.415, 6.836], [2.673, 7.101, 8.467], [6.896, 0.544, 10.38], [9.164, 4.433, 5.824], [3.596, 8.449, 2.663], [9.887, 7.802, 6.224], [3.768, 8.675, 5.772]], "O": [[7.549, 9.835, 2.953], [10.212, 10.038, 6.061], [9.84, 3.018, 4.496], [3.276, 3.238, 9.778], [0.431, 8.044, 4.785], [9.403, 1.372, 6.613], [2.949, 0.925, 7.442], [5.615, 1.062, 3.69], [10.292, 8.665, 0.124], [8.649, 0.882, 9.31], [10.767, 3.972, 6.893], [0.083, 0.146, 8.74], [1.092, 2.439, 0.646], [6.106, 2.291, 9.59], [7.888, 8.247, 1.014], [8.407, 0.173, 0.884], [9.18, 2.907, 0.665], [5.683, 5.047, 8.072], [10.833, 4.876, 2.474], [6.009, 1.009, 1.179], [0.479, 6.978, 7.488], [2.677, 0.479, 9.952], [8.124, 4.044, 9.069], [4.464, 6.744, 1.974], [5.798, 8.238, 6.233], [9.19, 1.493, 2.851], [9.706, 7.542, 2.737], [3.231, 1.727, 2.057], [10.346, 10.281, 3.47], [8.408, 5.239, 1.305], [9.567, 8.755, 8.11], [8.49, 6.255, 6.773], [2.504, 4.784, 1.014], [5.22, 3.921, 0.855], [5.626, 5.593, 5.259], [6.098, 6.358, 0.016], [8.34, 5.055, 3.993], [1.945, 5.155, 8.41], [8.766, 6.602, 9.736], [8.137, 8.334, 5.108], [1.523, 8.551, 9.326], [10.476, 5.962, 5.224], [7.048, 9.504, 9.838], [5.183, 2.287, 7.226], [7.506, 10.229, 7.116], [7.086, 2.862, 2.71], [3.237, 6.72, 6.589], [4.076, 3.993, 3.48], [7.853, 0.43, 4.731], [1.675, 7.56, 2.478], [2.88, 9.75, 4.148], [10.747, 3.229, 9.65], [5.074, 10.479, 6.09], [3.591, 6.406, 10.047], [3.148, 9.783, 1.3], [0.172, 0.057, 0.907], [0.779, 1.049, 4.833], [5.347, 9.011, 3.84], [7.463, 3.565, 6.434], [3.027, 4.141, 6.081], [1.942, 9.509, 6.512], [3.826, 8.868, 8.02], [3.595, 7.23, 4.346], [0.151, 5.763, 10.358], [6.355, 7.564, 8.533], [1.776, 5.424, 4.307], [5.204, 0.01, 9.286]], "Ta": [[0.37, 6.59, 3.375], [3.801, 5.338, 4.862], [6.798, 9.652, 4.903], [7.281, 7.596, 10.307], [9.825, 1.057, 4.714], [7.357, 0.796, 2.69], [6.625, 3.47, 8.095], [4.354, 5.55, 0.581], [9.311, 10.791, 7.714]]}}, "run_times": ["melt and quench on the learned potential PET-MAD-S 1.6 (with VASP's single points, to correct its pressure), 6 runs (99 atoms): 7,912 to 8,548 s each on 4 vCPUs (AMD EPYC).", "r²SCAN+rVV10 relaxation in VASP, 6 runs (99 atoms): 325 to 2,798 s each on 16 vCPUs (AMD EPYC, Intel Xeon).", "r²SCAN response to a field in VASP, 4 runs (99 atoms): 975 to 1,730 s each on 16 vCPUs (AMD EPYC, Intel Xeon).", "r²SCAN+rVV10 force constants in VASP, 4 runs (99 atoms): 461 to 665 s each on 16 vCPUs (AMD EPYC, Intel Xeon).", "r²SCAN+rVV10 elastic constants in VASP, 6 runs (99 atoms): 1,075 to 1,621 s each on 16 vCPUs (AMD EPYC, Intel Xeon).", "HSE06 levels in VASP, 4 runs (99 atoms): 165 to 356 s each on 16 vCPUs (AMD EPYC, Intel Xeon).", "r²SCAN optical spectrum in VASP, 4 runs (99 atoms): 544 to 1,034 s each on 16 vCPUs (AMD EPYC, Intel Xeon).", "r²SCAN response to a field in VASP (again, by damped steps, as the Born charges had missed their sum rule), 2 runs (99 atoms): 2,277 to 3,316 s each on 16 vCPUs (AMD EPYC, Intel Xeon)."]}